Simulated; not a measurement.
{"film": "amorphous In–Zn oxide (In:Zn = 1:1)", "defect": "one added H", "method": "Plane-wave PAW DFT in VASP 6.6.1, with the potentials In_d, Ga_d_GW, Zn, O and H, at 450 eV, in a periodic amorphous cell of about 72 metal atoms, made self-consistent at the one k-point (¼, ¼, ¼). Each run begins with a rough one in PBEsol, which in a charged cell gives a BRMIX warning, as it starts from neutral atoms. Every run is a single point at a structure that r²SCAN relaxed in our DFT code, in a cell that a learned potential had quenched. A defect's structure is a minimum from a search about one site. It needn't be the lowest there, nor its charge the stable one. The cell has one defect for about 100 O, and a uniform background cancels any charge. Its O are matched to the perfect film's by the least movement, which also names any vacant site, and a distance from the defect is from the nearest of that site and its H. r²SCAN and LAK are meta-GGAs, and HSE06 is a screened hybrid. A shift is a core electron's binding energy, as XPS sees it, less its element's mean in the perfect cell. An initial-state shift has no hole, and is that of the depth of r²SCAN's 1s level, for the metals too. A shift with the hole comes from the cost in total energy of taking an electron from one atom's O 1s, In 3d, Ga 2p or Zn 2p shell and out of the cell, while the valence electrons relax, without spin, and the atoms and the other core electrons are held. That cost less the 1s level's depth is set against its mean over eight O, or two atoms of that metal, drawn at random from the perfect cell, and the difference is added to the initial-state shift. A defect's cell is aligned with the perfect one on the levels of the half of the atoms that lie furthest from the defect. The atoms described are any hydroxyl's O, the nearest metal to any H on metal and, where electrons are trapped, the nearby metal or pair of metals whose spheres gain most s electrons in r²SCAN. Beside an H, those must also match the metals that hold the electrons in our DFT code. If that leaves no O or no metal, the most changed one is added, which is that within 4 Å whose 1s level the defect moves most, up or down. In, Ga and Zn count as bonded to O within 2.65, 2.35 and 2.5 Å, and to H within 2.45, 2.2 and 2.25, and H to O within 1.3.", "film's_making": "The film is modelled by 7 cubic, periodic and stoichiometric cells of 162 atoms, with no surface and no hydrogen of their own. A learned potential cooled each from a melt, at 10 K/ps from 1,900 to 700 K, at no pressure. 5 more of this film's cells were dropped for beginning to crystallise. r²SCAN relaxed the cells to zero pressure, though a cube keeps a shear stress of about 1 GPa, and aged them: it put a vacancy (neutral, and +2) or a proton at each O, or a hydride beside each metal atom, relaxed, undid that and relaxed again, and kept any form that was over 0.04 eV lower with no O–O or metal–metal bond. A wider search can still find lower ones. A sputtered or ALD film isn't made so, and its structure may differ.", "known_errors": "An initial-state shift can have the wrong sign beside a defect: in our first 450 or so defects, r²SCAN's hole added 0.4 to 1.0 eV at a hydroxyl, and took 0.3 to 1.0 eV from a metal with trapped electrons, 0.2 ± 0.1 from a hydride's metal and 0.1 ± 0.2 from an O beside a vacancy. Beside a charged defect that was alone, with no free carriers, the shifts would be roughly 0.2 eV higher for each positive charge and lower for each negative one, which can be 100% of them, and that isn't added. The few drawn atoms leave the zero of the shifts with a hole unsure by about 0.04 eV, or 8% of a shift of 0.5 eV. In five defects' cells, a cutoff of 600 eV or four k-points moved r²SCAN's shifts by at most 0.01 eV, or 2% of their mean size. Between gases, such shifts were within about 5% of those of PySCF with all electrons, though each metal had only two or three gases. No larger cell was tried, and no second code has repeated a film.", "lab_check": "Against hydroxyls' measured O 1s shifts in eight crystalline hydroxides and oxyhydroxides, r²SCAN's were 14% (0.16 eV) off on average, mostly too small, which passes our bar of 25%. LAK's and HSE06's were 12% off. In amorphous InGaZnO₄, ZnGa₂O₄ and ZnAl₂O₄, seven separations of O 1s from a metal's line, less the same in that metal's own oxide, were 92% (0.23 eV) off in r²SCAN, which misses that bar, though the sources themselves scatter by 0.1 to 0.3 eV. The shifts of metal–metal bonds in GaSe and InSe had the right sign and were 33% too small, but are too few for a test. No shift at a vacancy or a hydride was checked.", "series": "XPS shifts: added H atoms in amorphous In–Zn oxide (In:Zn = 1:1)", "cell": {"name": "cell 7, site 151", "atoms_with_no_defect": "In36 Zn36 O90", "side_Å": 12.81, "film's_density_g/cm³": 6.32}, "charge": "+1", "hydrogen_is": "a hydroxyl", "atoms_within_4_Å_of_the_defect_or_described_below,_by_their_numbers_in_this_cell,_xyz_in_Å": "H 162: 0.00 0.00 0.00; O 137: -0.23 0.20 0.93; O 145: -0.88 0.00 -1.61; In 27: -2.36 -0.23 -0.11; Zn 46: 0.45 2.11 1.05; In 31: 0.90 -1.17 2.26; O 107: 1.81 0.63 -1.95; Zn 47: 2.66 0.58 -0.28; In 20: 0.84 -1.17 -2.33; O 159: 2.53 -0.94 0.97; Zn 39: 0.29 1.69 -2.46; O 149: -2.60 1.84 0.20; O 129: 1.32 -2.84 -1.10; O 151: 2.41 2.20 1.02; O 155: 0.01 -3.07 1.53; O 84: 0.42 3.40 -0.39; Zn 44: -1.41 3.10 -0.76; O 118: -2.90 -1.95 0.89; O 156: -0.66 2.55 2.60; Zn 36: -0.26 -3.77 -0.30; Zn 53: -2.16 -0.62 -3.09; O 83: -0.97 -1.12 3.54; O 105: 1.77 0.49 3.47; Zn 56: 2.71 -2.83 0.36", "atoms": [{"line": "O 1s of atom 137", "is": "a hydroxyl's O", "neighbours_(and_how_many_O_each_metal_has)": "Zn at 2.03 Å (4 O), In at 2.22 Å (6 O), In at 2.41 Å (5 O); H at 0.980 Å", "from_the_defect_Å": 0.98, "in_the_perfect_film": "Zn at 1.92 Å (4 O), In at 2.09 Å (6 O), In at 2.13 Å (5 O)", "moved_from_there_Å": 0.11, "initial-state_shift_in_r²SCAN_eV": 0.91, "of_which_the_change_from_the_perfect_film_eV": 1.55, "shift_with_the_hole_eV": {"r²SCAN": 1.59, "LAK": 1.76, "HSE06": 1.61}}, {"line": "In 3d of atom 27", "is": "the most changed metal within 4 Å", "neighbours": "O at 2.05, 2.11, 2.12, 2.22 and 2.41 Å; nearest metal Zn at 3.01 Å", "from_the_defect_Å": 2.38, "in_the_perfect_film": "O at 2.09, 2.09, 2.13, 2.16 and 2.38 Å; nearest metal Zn at 3.07 Å", "moved_from_there_Å": 0.29, "initial-state_shift_in_r²SCAN_eV": 0.33, "of_which_the_change_from_the_perfect_film_eV": 0.46, "shift_with_the_hole_eV": {"r²SCAN": 0.28, "LAK": 0.3, "HSE06": 0.33}}], "other_atoms_within_4_Å": {"columns": "the atom (and its neighbours), its distance from the defect in Å, its initial-state shift in r²SCAN, and the change in that from the perfect film, in eV", "rows": ["O 145 (In2Zn2) 1.84 -0.38 0.21", "Zn 46 (4 O) 2.40 0.29 0.27", "In 31 (6 O) 2.70 -0.12 0.26", "O 107 (InZn2) 2.74 -0.36 0.11", "Zn 47 (4 O) 2.74 0.13 0.07", "In 20 (5 O) 2.74 -0.24 0.04", "O 159 (InZn2) 2.87 -0.28 0.08", "Zn 39 (5 O) 3.00 -0.19 0.18", "O 149 (In3Zn) 3.19 0.39 0.21", "O 129 (InZn3) 3.32 0.07 0.00", "O 151 (InZn3) 3.42 0.49 0.15", "O 155 (In3Zn) 3.43 -0.28 -0.02", "O 84 (InZn2) 3.45 -0.38 0.12", "Zn 44 (4 O) 3.49 -0.15 0.07", "O 118 (In2Zn) 3.61 0.05 0.10", "O 156 (In2Zn2) 3.71 0.60 0.18", "Zn 36 (4 O) 3.79 -0.27 -0.02", "Zn 53 (4 O) 3.82 -0.07 0.16", "O 83 (In3Zn) 3.84 0.32 0.12", "O 105 (In3Zn) 3.92 0.57 0.12", "Zn 56 (4 O) 3.93 -0.19 0.00"]}, "initial-state_shifts_in_r²SCAN_of_the_cell's_89_O_other_than_a_hydroxyl's": {"mean_change_from_the_perfect_film_of_the_12_within_4_Å_eV": 0.12, "greatest_eV": {"here": 0.72, "at_the_same_sites_in_the_perfect_film": 0.75}, "number_over_+0.8_eV": {"here": 0, "at_the_same_sites_in_the_perfect_film": 0}}, "rough_addition_to_the_shifts_beside_the_defect_if_it_were_alone,_with_no_background_or_free_carriers,_as_a_point_charge_in_the_film's_calculated_static_permittivity_eV": 0.18, "mean_seconds_for_one_hole_on_16_vCPUs,_with_the_last_two_starting_from_r²SCAN's_orbitals": {"the start in PBEsol": 180, "r²SCAN": 338, "LAK": 398, "HSE06": 1675}, "run_times": ["r²SCAN ground state, with core levels and field gradients, in VASP, 2 runs (162 to 163 atoms): 746 to 780 s each on 16 vCPUs (AMD EPYC).", "single points with a core hole in r²SCAN, then LAK, then HSE06, in VASP, 2 runs (163 atoms): 2,436 to 2,749 s each on 16 vCPUs (Intel Xeon).", "LAK ground state, with core levels and field gradients, in VASP (163 atoms): 740 s on 16 vCPUs (AMD EPYC).", "HSE06 ground state, with core levels and field gradients, in VASP (163 atoms): 2,408 s on 16 vCPUs (Intel Xeon)."]}